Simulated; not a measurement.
{"formula": "Sn7GeO16", "space_group": "Immm", "property": "core-level binding energy in X-ray photoemission", "of": {"line": "Ge 3d5/2"}, "method": {"name": "HSE06 without the valence electrons' spin–orbit coupling, with a core electron taken out of one atom in a supercell of 96 atoms, and the valence electrons relaxed (ΔSCF)", "program": "dft", "known_error": "In our tests without moments, this calculation in HSE06 put 15 measured lines of elements past Ti too low by 0.4 to 2.8 eV, so only differences between one element's crystals should be set against measurements."}, "notes": ["The hole leaves the supercell charged. The DFT code adds 0.46 eV for its periodic images, with the electrons' permittivity of 4.0 to 4.4 that it gives in r²SCAN.", "Counted from the valence band's top, an energy tells as much of that top as of the atom's charge, and a spectrum that is counted from the Fermi level would lie higher.", "The energies are the calculation's own, with no measured line to set their scale. In the supercell, the DFT code's search for a lower state of the electrons was off. Satellites, vibrations and surfaces are left out.", "The remaining notes are on the crystal's structure and ground state.", "The gap of an oxide of Zn, Cd, In or tetravalent Sn in r²SCAN is often half the real one."], "structure": {"cell": {"a": 6.671, "b": 6.682, "c": 12.634}, "sites": [["Sn", "2a", 0, 0, 0], ["Sn", "4i", 0, 0, 0.2544], ["Sn", "4j", 0.5, 0, 0.1233], ["Sn", "4j", 0.5, 0, 0.3765], ["Ge", "2c", 0.5, 0.5, 0], ["O", "4e", 0.3035, 0, 0], ["O", "4f", 0.2051, 0.5, 0], ["O", "8l", 0, 0.1872, 0.3849], ["O", "8l", 0, 0.1944, 0.1268], ["O", "8m", 0.3064, 0, 0.2491]], "relaxed_in": "r²SCAN", "starting_structure": "an ordered model of a disordered alloy, made by putting other elements into a structure from the Materials Project or the Crystallography Open Database and relaxing it with the learned potential PET-OMat"}, "values": {"binding_energy_from_the_valence_band_top_eV": 28.55, "counted_from": "the valence band's top"}, "ground_state": {"method": "r²SCAN", "program": "dft", "energy_above_hull_meV_per_atom": 20, "magnetic_order": "none"}, "notes_on_the_results": {"notes": ["The same calculation in plain r²SCAN gives 30.23 eV. Part of that difference is the core's own, and alike in all of the element's crystals."]}, "run_times": {"this_property": ["HSE06 single point (24 atoms, 32 k-points): 32 s on 16 vCPUs (AMD EPYC).", "r²SCAN DFPT permittivity and Born charges with their ground state (24 atoms, 72 k-points, further k-points of its own for the field's response): 77 s on 16 vCPUs (AMD EPYC).", "pydefect, image-charge correction: 2 s on 4 vCPUs (Intel Xeon).", "HSE06 ΔSCF core-level binding energy from a ground state and a spin-polarised core-hole run (96 atoms, 8 k-points): 45 min on 32 vCPUs (Intel Xeon).", "r²SCAN single point (24 atoms, 32 k-points): 16 s on 4 vCPUs (AMD EPYC).", "r²SCAN ΔSCF core-level binding energy from a ground state and a spin-polarised core-hole run (96 atoms, 8 k-points): 97 s on 16 vCPUs (AMD EPYC).", "Together these used 25 vCPU-hours."]}}